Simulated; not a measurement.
{"reaction": "[Sn(OH)₄(H₂O)₂] + C₂H₅NO₂ ⇌ [Sn(C₂H₄NO₂)(OH)₃(H₂O)] + 2 H₂O", "what": "Exchange of hydroxide, oxide or water for C₂H₅NO₂, to give Sn(IV) with 1 × glycinate, at a net charge of 0", "ligand": {"name": "glycinate", "as_a_neutral_molecule": "C₂H₅NO₂", "SMILES_without_its_movable_protons,_and_with_its_donors_numbered": "[NH2:1]CC([O-:2])=[O:3]"}, "about": "An equilibrium in water at 25 °C and infinite dilution, of the sort that decides what wet etches, cleans and polishes dissolve and keep in solution. A complex here has one central atom, and is given in its lowest form found, with whatever number of bound waters that has. Ions and ligands are crossed to fill series, so many of these species would really precipitate, polymerise or react further, or form too slowly to be seen, and none of that is considered.", "series": ["Exchange of hydroxide, oxide or water for C₂H₅NO₂, to give M(IV) with 1 × glycinate, at a net charge of 0", "Exchange of hydroxide, oxide or water for L, with a charge of 0, to give Sn(IV) with 1 × L, at a net charge of 0", "Exchange of hydroxide, oxide or water for C₂H₅NO₂, to give Sn(IV) with n × glycinate, at a net charge of 0", "Exchange of hydroxide, oxide or water for C₂H₅NO₂, to give Sn(IV) with 1 × glycinate, at a net charge of q"], "method": {"solvent": "There are two models of the water, both inside a continuum. The fuller one gives each solute 12 explicit outer waters, beyond any that are bound to its centre. The other has no outer waters. The continuum has no hydrogen bonds, and hydrates small or highly charged ions too weakly, so without outer waters a reaction that neutralises charge is often too favourable by many powers of ten.", "structures": "The learned potential OrbMol-v2, with a cheap continuum and corrections from DFT, searched the number of bound waters, the donors, the protons' places, the shape and the conformation. The lowest forms were then relaxed in B3LYP-D4 by PySCF, in C-PCM water with SMD's radii, with def2-SVP on H to F, def2-TZVP on heavier atoms (less the main groups' f functions), and diffuse functions on N, chalcogens and halogens. They were ranked by their free energy in ωB97M-V, the main method, less 8 kJ/mol for each bound water, which is our estimate of its gain from outer waters. The lowest was given outer waters, as were any close second and any likely form with one or two more bound waters, which may last only among outer ones. The lowest of those was then taken, by that method and the potential's vibrations, or by DFT's own where those were in doubt. It's used in every method. The model with no outer waters uses the form from which that cluster was begun, which needn't be its own lowest. Except under its clusters, a species is described below as it is with no outer waters.", "outer_waters": "The learned potential searched about 250 arrangements of the outer waters on that form, and B3LYP-D4 relaxed the whole of the likeliest cluster in which the solute keeps its protons and ligands. Its vibrations are from one-sided differences of DFT's forces, less the potential's estimate of their anharmonic error. A solute X has the chemical potential of X(H₂O)₁₂, less that of (H₂O)₁₂ at a twelfth of the liquid's concentration. One minimum so stands for the liquid's many arrangements. Bound waters may come off as it relaxes, which leaves more than 12 outer ones, and those further ones are subtracted at water's own chemical potential. The solute's conformation isn't searched again among the waters, so it may keep an inner hydrogen bond that they would really open. A free ligand, or an ion with only water's ligands, usually has the mean of two or three independent searches. Any CCSD(T) value with outer waters is ωB97M-V's, plus what CCSD(T) changes in the reaction without them, in which each proton is for this counted as H₃O⁺ less H₂O. There is none if a species has another form among the waters.", "free_energies": "All methods share the terms for nuclear motion: a rigid rotor with B3LYP-D4's unscaled harmonic vibrations, from differences of its forces, with Grimme's free-rotor entropy for modes under about 100 cm⁻¹. Small imaginary wavenumbers, which waters' nearly free turns often give, count as real. The terms include the spin's multiplicity and the symmetry number, which for a complex and its clusters is that of its donors on the nearest ideal polyhedron, halved if it's chiral and its ligand isn't. A linear complex has the whole molecule's, if that is larger. Other forms, conformers and orbital degeneracy aren't counted. Solutes are at 1 mol/L, and water is the pure liquid.", "energies": "Final energies are single points by PySCF, in the def2-TZVPD basis with density fitting, in SMD's continuum of water at 25 °C, with SMD18's radii for Br and I and at least 2 Å for each metal. Elements past Kr have def2's scalar-relativistic core potentials, and there is no other relativity, no spin–orbit coupling and no counterpoise correction. The second continuum is C-PCM, with 1.2 times the van der Waals radii (1.32 Å for H, and at least 2.4 Å for metals) and no surface tensions. The values in a vacuum are on the same structures. There most ions with two or more negative charges don't bind their last electrons, which only the basis holds in. CCSD(T) is a composite estimate of its basis limit in a vacuum, with ωB97M-V's solvation energy added: Hartree–Fock in quadruple zeta, MP2's correlation extrapolated from triple and quadruple zeta (both by PySCF), and Psi4's DLPNO-CCSD(T) less its local MP2 in triple zeta, with its normal cut-offs, but for a tight one on pairs and looser ones on triples. The bases are jun-cc-pV(n+d)Z for H, B to F and Al to Cl, cc-pwCVnZ for the d block, and aug-cc-pwCVnZ less its highest diffuse shell for the heavier p block, with core potentials from Cu on. The d block's outer cores and the heavier p block's d shells are correlated, and other cores are frozen. On 14 small reactions of ours, the local approximation was 0.014 eV (0.6% of their mean size) from canonical CCSD(T) on average, and at most 0.04 eV (3%), and bound every complex a little too weakly.", "water": "With outer waters, a water molecule's chemical potential is the step from (H₂O)₁₂ to (H₂O)₁₃, by the means of about 16 searches of each. Without them, it's that of one molecule in the continuum, at 55.34 mol/L.", "properties": "Charges, spins and Wiberg's bond orders are of ωB97M-V's orbitals in SMD, in intrinsic atomic orbitals that are built on the free atoms' Hartree–Fock orbitals. The frontier levels are that calculation's too, where the lowest empty one is often a diffuse state, and the dipole is about the centre of mass.", "tests": "Of 464 species that were searched again with twice the starts, 13 came out over 14 kJ/mol lower with outer waters, which is 2.5 powers of ten in a constant, and 13 as much higher. The largest fall was 25 kJ/mol. Of 925 searches of outer waters on ions that had several, 1 ended over 25 kJ/mol above their middle one, or the lower of two. Such a stray is left out, but wouldn't be noticed in a complex with a ligand, which nearly always has only one. In 189 reactions with no outer waters, ωB97M-V/def2-QZVPPD was 2.9 kJ/mol from the main method on average (4.2% of their free energies' mean size). In 189 reactions with no outer waters, ωB97M-V by Psi4 was 0.9 kJ/mol from the main method on average (1.3% of their free energies' mean size).", "runs": "The runs below include those on rival forms, whose warnings needn't apply to the forms that are used."}, "results": [{"model": "with 12 outer waters", "equation": "[Sn(OH)₄(H₂O)₂] + C₂H₅NO₂ ⇌ [Sn(C₂H₄NO₂)(OH)₃(H₂O)] + 2 H₂O", "known_error": "We found too few measured constants of this sort to check it. As a rough guide, this is the check of our binding constants. Against 553 binding constants that were measured, or follow from measured constants, ωB97M-V's values with 12 outer waters were 2.5 powers of ten off on average (50% of their mean size), with a mean error of +1.8.", "scatter": "Independent searches of one solute's outer waters scatter by about 6 kJ/mol, which here is a standard deviation of about 1.3 in the value.", "log₁₀ K of exchange": {"ωB97M-V": 4.0, "PBE0-D3(BJ)": 4.4, "r²SCAN-D4": 2.5, "CCSD(T)": 4.6}, "agreement": "The 4 methods agree in sign, and span 2.1, or 52% of ωB97M-V's value. They share the structures and the model of the water, whose errors aren't in that spread."}, {"model": "with no outer waters", "equation": "[Sn(OH)₄(H₂O)₂] + C₂H₅NO₂ ⇌ [Sn(C₂H₄NO₂)(OH)₃(H₂O)] + 2 H₂O", "known_error": "We found too few measured constants of this sort to check it. As a rough guide, this is the check of our binding constants. Against 553 binding constants that were measured, or follow from measured constants, ωB97M-V's values with no outer waters were 9.3 powers of ten off on average (185% of their mean size), with a mean error of +9.3.", "log₁₀ K of exchange": {"ωB97M-V": 8.7, "PBE0-D3(BJ)": 9.1, "r²SCAN-D4": 7.6, "LC-ωPBE-D3(BJ)": 9.6, "CCSD(T)": 9.3}, "agreement": "The 5 methods agree in sign, and span 2.0, or 23% of ωB97M-V's value. They share the structures and the model of the water, whose errors aren't in that spread.", "in_another_continuum": {"ωB97M-V in C-PCM": 10.9}}], "free_energy's_parts_kJ_per_mol": {"ωB97M-V energy in a vacuum": -126.5, "ωB97M-V SMD solvation": 90.0, "B3LYP-D4 nuclear motion, with spin and symmetry": -12.9, "total with no outer waters": -49.5, "ωB97M-V change to the model with outer waters": 26.7, "total with 12 outer waters": -22.7}, "species": [{"species": "[Sn(OH)₄(H₂O)₂]", "spin": "singlet", "coordination_number": 6, "shape": "distorted octahedral", "opposite_each_other": ["H₂O and OH", "H₂O and OH", "OH and OH"], "bonds_to_the_centre": [{"donor": "OH", "B3LYP-D4_lengths_Å": [2.021, 2.025, 2.031, 2.033], "ωB97M-V_bond_orders": [0.61, 0.6, 0.59, 0.59]}, {"donor": "H₂O", "B3LYP-D4_lengths_Å": [2.294, 2.31], "ωB97M-V_bond_orders": [0.26, 0.26]}], "ωB97M-V_charges_e": {"Sn": 1.96, "OH, on average": -0.58, "H₂O, on average": 0.17}, "most_positive_proton": {"on": "O", "ωB97M-V_charge_e": 0.441, "B3LYP-D4_bond_length_Å": 0.973}, "ωB97M-V_levels_eV": {"highest filled": -10.799, "lowest empty": 0.226}, "ωB97M-V_dipole_D": 6.47, "ωB97M-V_SMD_solvation_energy_kJ_per_mol": -150.7, "CCSD_T1_diagnostic": 0.0139, "B3LYP-D4_zero_point_energy_kJ_per_mol": 263.0, "symmetry_number": 2, "searched": {"relaxations by the learned potential": 264, "constitutions ranked by DFT": 7, "forms that DFT began to relax": 6}, "other_forms": [{"form": "[Sn(OH)₄(H₂O)]", "spin": "singlet", "shape": "trigonal bipyramidal", "donors": {"OH": 4, "H₂O": 1}, "free_energy_above_it_with_no_outer_waters_kJ_per_mol": {"ωB97M-V": 6.1, "PBE0-D3(BJ)": 0.9, "r²SCAN-D4": 8.9, "LC-ωPBE-D3(BJ)": 1.5}}, {"form": "[Sn(OH)₄]", "spin": "singlet", "shape": "tetrahedral", "donors": {"OH": 4}, "free_energy_above_it_with_no_outer_waters_kJ_per_mol": {"ωB97M-V": 16.1, "PBE0-D3(BJ)": 5.6, "r²SCAN-D4": 22.8, "LC-ωPBE-D3(BJ)": 7.2}}], "its_clusters_with_outer_waters": [{"hydrogen_bonds_given_to_the_outer_waters": 7, "hydrogen_bonds_taken_from_them": 8, "ωB97M-V_charge_on_them_e": -0.06, "B3LYP-D4_bonds_to_the_centre_Å": {"OH": [2.044, 2.057, 2.064, 2.069], "H₂O": [2.174, 2.203]}, "ωB97M-V_chemical_potential_less_that_with_no_outer_waters_kJ_per_mol": -13.4}, {"hydrogen_bonds_given_to_the_outer_waters": 8, "hydrogen_bonds_taken_from_them": 7, "ωB97M-V_charge_on_them_e": -0.03, "B3LYP-D4_bonds_to_the_centre_Å": {"OH": [2.028, 2.057, 2.068, 2.069], "H₂O": [2.182, 2.188]}, "ωB97M-V_chemical_potential_less_that_with_no_outer_waters_kJ_per_mol": -26.0}, {"hydrogen_bonds_given_to_the_outer_waters": 7, "hydrogen_bonds_taken_from_them": 8, "ωB97M-V_charge_on_them_e": -0.12, "B3LYP-D4_bonds_to_the_centre_Å": {"OH": [2.037, 2.054, 2.064, 2.07], "H₂O": [2.174, 2.179]}, "ωB97M-V_chemical_potential_less_that_with_no_outer_waters_kJ_per_mol": -25.1}]}, {"species": "C₂H₅NO₂", "spin": "singlet", "the_ligands'_movable_protons_are_on": {"amine N": 1}, "most_positive_proton": {"on": "N", "ωB97M-V_charge_e": 0.39, "B3LYP-D4_bond_length_Å": 1.029}, "ωB97M-V_most_negative_donor's_charge_e": -0.76, "ωB97M-V_levels_eV": {"highest filled": -9.966, "lowest empty": 1.012}, "ωB97M-V_dipole_D": 15.44, "ωB97M-V_SMD_solvation_energy_kJ_per_mol": -195.6, "CCSD_T1_diagnostic": 0.016, "B3LYP-D4_zero_point_energy_kJ_per_mol": 213.5, "symmetry_number": 1, "searched": {"relaxations by the learned potential": 264, "constitutions ranked by DFT": 4, "forms that DFT began to relax": 11}, "its_clusters_with_outer_waters": [{"hydrogen_bonds_given_to_the_outer_waters": 3, "hydrogen_bonds_taken_from_them": 3, "ωB97M-V_charge_on_them_e": -0.06, "ωB97M-V_chemical_potential_less_that_with_no_outer_waters_kJ_per_mol": -8.4}, {"hydrogen_bonds_given_to_the_outer_waters": 2, "hydrogen_bonds_taken_from_them": 3, "ωB97M-V_charge_on_them_e": -0.11, "ωB97M-V_chemical_potential_less_that_with_no_outer_waters_kJ_per_mol": -5.4}, {"hydrogen_bonds_given_to_the_outer_waters": 3, "hydrogen_bonds_taken_from_them": 5, "ωB97M-V_charge_on_them_e": -0.12, "ωB97M-V_chemical_potential_less_that_with_no_outer_waters_kJ_per_mol": -6.4}]}, {"species": "[Sn(C₂H₄NO₂)(OH)₃(H₂O)]", "spin": "singlet", "coordination_number": 6, "shape": "distorted octahedral", "opposite_each_other": ["H₂O and OH", "OH and amine N of C₂H₄NO₂", "OH and carboxyl O of C₂H₄NO₂"], "bonds_to_the_centre": [{"donor": "carboxyl O of C₂H₄NO₂", "B3LYP-D4_lengths_Å": [2.133], "ωB97M-V_bond_orders": [0.41]}, {"donor": "amine N of C₂H₄NO₂", "B3LYP-D4_lengths_Å": [2.237], "ωB97M-V_bond_orders": [0.39]}, {"donor": "OH", "B3LYP-D4_lengths_Å": [2.016, 2.022, 2.024], "ωB97M-V_bond_orders": [0.63, 0.61, 0.6]}, {"donor": "H₂O", "B3LYP-D4_lengths_Å": [2.323], "ωB97M-V_bond_orders": [0.25]}], "ωB97M-V_charges_e": {"Sn": 1.94, "C₂H₄NO₂": -0.41, "OH, on average": -0.57, "H₂O": 0.17}, "most_positive_proton": {"on": "O", "ωB97M-V_charge_e": 0.441, "B3LYP-D4_bond_length_Å": 0.973}, "ωB97M-V_levels_eV": {"highest filled": -10.376, "lowest empty": 0.302}, "ωB97M-V_dipole_D": 12.96, "ωB97M-V_SMD_solvation_energy_kJ_per_mol": -194.7, "CCSD_T1_diagnostic": 0.015, "B3LYP-D4_zero_point_energy_kJ_per_mol": 350.5, "symmetry_number": 0.5, "searched": {"relaxations by the learned potential": 176, "constitutions ranked by DFT": 17, "forms that DFT began to relax": 9}, "other_forms": [{"form": "[Sn(C₂H₄NO₂)(OH)₃]", "spin": "singlet", "shape": "trigonal bipyramidal", "donors": {"amine N of C₂H₄NO₂": 1, "carboxyl O of C₂H₄NO₂": 1, "OH": 3}, "free_energy_above_it_with_no_outer_waters_kJ_per_mol": {"ωB97M-V": 20.2, "PBE0-D3(BJ)": 14.1, "r²SCAN-D4": 21.1, "LC-ωPBE-D3(BJ)": 16.5}}], "B3LYP-D4_harmonic_wavenumbers_cm⁻¹": "37 69 88 96 107 125 136 155 162 170 181 183 200 204 250 279 298 456 473 528 540 543 556 583 613 664 734 816 846 853 918 947 1075 1124 1168 1318 1343 1364 1423 1570 1574 1679 3091 3156 3474 3541 3725 3783 3788 3791 3803", "B3LYP-D4_atoms_Å": "Sn 0.000 0.000 0.000; N -0.612 1.810 -1.163; C 0.308 2.046 -2.292; C 1.141 0.813 -2.642; O 1.135 -0.169 -1.798; O 1.799 0.807 -3.683; H -1.569 1.662 -1.497; H -0.641 2.620 -0.537; H -0.240 2.365 -3.189; H 1.017 2.843 -2.024; O 0.532 -1.858 0.574; O -1.563 0.386 1.227; O -1.585 -0.965 -1.398; O 1.530 0.974 0.895; H -1.650 -0.307 1.900; H -2.317 -1.399 -0.927; H 1.344 1.122 1.835; H -0.111 -2.518 0.269; H -1.233 -1.628 -2.018", "its_clusters_with_outer_waters": [{"hydrogen_bonds_given_to_the_outer_waters": 7, "hydrogen_bonds_taken_from_them": 7, "ωB97M-V_charge_on_them_e": -0.06, "B3LYP-D4_bonds_to_the_centre_Å": {"carboxyl O of C₂H₄NO₂": [2.141], "amine N of C₂H₄NO₂": [2.21], "OH": [2.033, 2.048, 2.051], "H₂O": [2.204]}, "ωB97M-V_chemical_potential_less_that_with_no_outer_waters_kJ_per_mol": -19.6}], "the_first_cluster's_B3LYP-D4_atoms_Å": "Sn 0.000 0.000 0.000; N -0.435 1.998 -0.837; C 0.255 2.199 -2.123; C 1.314 1.139 -2.425; O 1.371 0.106 -1.641; O 2.051 1.283 -3.401; H -1.460 2.106 -0.954; H -0.119 2.688 -0.139; H -0.474 2.156 -2.945; H 0.741 3.184 -2.156; O 0.298 -1.958 0.460; O -1.592 0.204 1.277; O -1.381 -0.602 -1.610; O 1.505 0.730 1.182; H -1.541 -0.486 1.964; H -2.321 -0.631 -1.278; H 1.335 0.531 2.131; H 1.222 -2.271 0.313; H -1.170 -1.484 -2.057; O 3.890 -0.365 0.620; H 4.235 0.087 -0.165; H 3.019 0.083 0.815; O 2.893 -2.801 -0.005; H 3.361 -1.955 0.229; H 3.284 -3.491 0.550; O -0.754 -2.904 -2.720; H 0.233 -2.840 -2.706; H -0.983 -3.461 -1.943; O -1.102 2.213 3.120; H -0.441 1.674 3.600; H -1.381 1.592 2.404; O 0.871 3.416 1.484; H 0.135 3.187 2.094; H 1.303 2.539 1.363; O -0.581 -1.974 3.029; H -0.183 -2.158 2.140; H -0.729 -2.834 3.450; O -3.296 2.156 -1.394; H -3.625 1.290 -1.078; H -3.792 2.812 -0.882; O -3.712 -0.428 -0.296; H -3.949 -1.377 -0.151; H -3.079 -0.204 0.433; O 0.808 0.222 3.866; H 0.344 -0.637 3.712; H 1.469 0.050 4.552; O -1.437 -3.864 -0.206; H -0.788 -3.166 0.099; H -1.151 -4.693 0.205; O -4.058 -3.115 0.134; H -3.126 -3.428 0.016; H -4.568 -3.575 -0.549; O 1.969 -2.441 -2.622; H 2.346 -2.783 -1.784; H 1.832 -1.493 -2.413"}], "run_times": ["a search by a learned potential (OrbMol-v2, with a cheap continuum), with single points by B3LYP-D4 in C-PCM water in PySCF, 4 runs (3 to 15 atoms): 18 to 136 s each on 8 vCPUs (AMD EPYC, Intel Xeon).", "relaxation of the likeliest forms by B3LYP-D4 in C-PCM water, in PySCF, 2 runs (15 to 22 atoms): 237 to 863 s each on 8 vCPUs (AMD EPYC).", "a search by a learned potential (OrbMol-v2, with a cheap continuum), with single points and forces by B3LYP-D4 in C-PCM water in PySCF, 2 runs (15 to 22 atoms): 153 to 632 s each on 8 vCPUs (AMD EPYC).", "relaxation of the likeliest forms by B3LYP-D4 in C-PCM water, in PySCF, 3 runs (3 to 10 atoms): 17 to 198 s each on 4 vCPUs (AMD EPYC).", "vibrations by B3LYP-D4 in C-PCM water, in PySCF, 4 runs (3 to 12 atoms): 5 to 327 s each on 4 vCPUs (AMD EPYC).", "def2-TZVPD single points in PySCF, in four functionals in SMD water, and in ωB97M-V also in C-PCM and a vacuum, 10 runs (3 to 22 atoms): 11 to 679 s each on 4 vCPUs (AMD EPYC, Intel Xeon).", "vibrations by B3LYP-D4 in C-PCM water, in PySCF, 3 runs (15 to 19 atoms): 179 to 373 s each on 16 vCPUs (AMD EPYC, Intel Xeon).", "a search of outer waters by a learned potential (OrbMol-v2, with a cheap continuum), 7 runs (46 to 55 atoms): 541 to 1,175 s each on 32 vCPUs (AMD EPYC, Intel Xeon).", "relaxation with outer waters by B3LYP-D4 in C-PCM water, in PySCF, 7 runs (46 to 55 atoms): 357 to 753 s each on 16 vCPUs (AMD EPYC).", "vibrations with outer waters by B3LYP-D4 in C-PCM water, in PySCF, 11 runs (46 to 55 atoms): 1,308 to 3,047 s each on 32 vCPUs (AMD EPYC, Intel Xeon).", "def2-TZVPD single points in PySCF, in three functionals in SMD water, 6 runs (46 to 51 atoms): 569 to 1,234 s each on 16 vCPUs (AMD EPYC, Intel Xeon).", "def2-TZVPD single points in PySCF, in three functionals in SMD water (55 atoms): 721 s on 32 vCPUs (Intel Xeon)."]}